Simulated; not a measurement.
{"subject": "A step of wet etching: the Si–H bond of Si(GeH₃)₃–H, attacked in water by OH⁻, with 3 further water molecules", "context": "The cluster is a free molecule that stands for one site of SiGe, with no lattice to hold it. The etchant is met in TMAH, KOH and ammonia baths. Clusters and etchants are crossed systematically, so this needn't be a workable etch, and one step's rate isn't a film's etch rate.", "cluster_smiles": "[GeH3][Si:1]([GeH3])([GeH3])[H:2]", "etchant_smiles": "[OH-:3]", "numbered_atoms": "1 is the centre, 2 leaves it, and 3 or an atom like it attacks. Protons on N, O, S and halogens are free to move, so the names are of the starting forms.", "total_charge": -1, "method": {"search": "A learned potential (OrbMol-v2), with a correction for the solvent that we fitted to DFT, searched at random for the complexes, intermediates and saddles, with protons passing directly or by way of the other molecules. It kept only paths on which the named etchant breaks the named bond, though a water may bind the centre too, and which leave the cluster's other bonds whole. So an attack by another of the molecules, on another bond or on a capping group may be faster. Most of that search ran on a quicker network that we taught to copy the potential, which then refined the lowest. All structures are closed shells, so no path by way of radicals, or of the solid's own electrons and holes, was searched.", "structures_and_vibrations": "B3LYP-D4 in PySCF, in a C-PCM continuum of water with SMD's radii (but at least 2 Å for metals), then converged the lowest candidates, followed each saddle downhill to both its ends by relaxations in short steps, and gave the vibrations, by differences of its forces. Its basis is def2-SVP on H to F, and def2-TZVP on heavier atoms without the main groups' f functions, with diffuse functions on N, chalcogens and halogens. Every structure, vibration and energy here is from DFT or beyond. ", "energies": "Final energies are single points by PySCF, in the def2-TZVPD basis with density fitting, in SMD's continuum of water at 25 °C, with SMD18's radii for Br and I and at least 2 Å for each metal. Elements past Kr have def2's scalar-relativistic core potentials, and there is no other relativity, no spin–orbit coupling and no counterpoise correction. The second continuum is C-PCM, with 1.2 times the van der Waals radii (1.32 Å for H, and at least 2.4 Å for metals) and no surface tensions. The values in a vacuum are on the same structures. There most ions with two or more negative charges don't bind their last electrons, which only the basis holds in. CCSD(T) is a composite estimate of its basis limit in a vacuum, with ωB97M-V's solvation energy added: Hartree–Fock in quadruple zeta, MP2's correlation extrapolated from triple and quadruple zeta (both by PySCF), and Psi4's DLPNO-CCSD(T) less its local MP2 in triple zeta, with its normal cut-offs, but for a tight one on pairs and looser ones on triples. The bases are jun-cc-pV(n+d)Z for H, B to F and Al to Cl, cc-pwCVnZ for the d block, and aug-cc-pwCVnZ less its highest diffuse shell for the heavier p block, with core potentials from Cu on. The d block's outer cores and the heavier p block's d shells are correlated, and other cores are frozen. On 14 small reactions of ours, the local approximation was 0.014 eV (0.6% of their mean size) from canonical CCSD(T) on average, and at most 0.04 eV (3%), and bound every complex a little too weakly.", "charges_and_bond_orders": "Charges, Wiberg's bond orders (both in intrinsic atomic orbitals) and frontier levels are ωB97M-V's in SMD. Atoms are numbered by their lines in that point's own structure, and angles are in degrees.", "free_energies": "A free energy adds to each method's energy the zero-point and thermal terms of a rigid rotor and harmonic oscillator, with Grimme's free-rotor entropy for soft modes, at 1 mol/L. Each state is the lowest arrangement that was found for it, with no symmetry number or entropy of conformers, so values are for one bond. Changes of conformer and of hydrogen bonds, the moves of protons away from an intermediate's centre or within the reactants' and products' complexes, and a metal's uptake of water are all taken to be fast.", "barriers_and_rates": "The barrier is the largest rise in free energy along the path, from the separate reactants, their complex, or any intermediate that is reached before that rise's top. B3LYP-D4, with estimated thermal terms, judges which minima off the path are so reached. But where such a minimum seemed deep enough to raise the barrier, and its way in lay within about 30 kJ/mol of that top, ωB97M-V at 25 °C settles it for all methods. Every method's barrier is along the path that is lowest by ωB97M-V, which needn't be its own lowest. Rates are Eyring's, with no tunnelling or recrossing. The continuum is that of pure water at 25 °C at every temperature, which is a rough stand-in for a hot or concentrated bath, and its own entropy is counted in the energy. Bringing molecules together costs a gas's entropy here, so a barrier from the separate reactants probably grows too fast with temperature, by roughly 15 kJ/mol in 100 K, and these rates give no reliable activation energy."}, "known_errors": "These calculations missed their check against measurements, in every method. On 31 measured rates of molecules in water, ωB97M-V's barriers are 13 kJ/mol (17%) off on average, which is over a hundredfold in rate. It orders 49 of 53 clearly different pairs of molecules' rates rightly, but its differences are about as far off as the measured ones are large. Against 19 etch rates of Si, Ge and their compounds, each taken as one site's barrier, it's 27 kJ/mol (30%) off, and orders only 16 of 21 clear pairs rightly, so it doesn't predict selectivities. Its 22 activation energies are 30 kJ/mol (51%) too low on average. No molecule tested an oxidation, fluoride's attack on Si, or any bond of Si or Ge but Si–O, and nothing tested HfO₂, ZrO₂, a low-k film or any III–V compound but AlN. For Si–Si and Si–H bonds, ωB97M-V's barriers are 4 kJ/mol (5%) off on average against five etch rates of silicon, in baths with no oxidant. Water's own path also runs in such a bath, so a barrier above water's doesn't mean that this etchant slows the step. In our own tests, three new searches in place of the one, with an earlier and less thorough way of following them up, moved 102 barriers by 4 kJ/mol (6%) on average, 13 of them by over 10, and by at most 26. Converging and vibrating the structures again in a triple-zeta basis on every atom moved 21 smaller cases' barriers by 1.2 kJ/mol (1.4%) on average, and by at most 4. The forces leave out the grid's response. Adding it, on a finer grid, moved 34 structures' free energies by 0.3 kJ/mol on average (0.4% of a typical barrier), and by at most 3.", "separate_reactants": {"about": "The zero of every level is the cluster alone at 1 mol/L, and the etchant together with its waters at 1 mol/L, each in the continuum.", "cluster": {"centre": "Si2", "centre's_charge": 0.14, "centre's_neighbours": [{"atoms": "Si2–H8", "group": "H, which leaves", "length_ang": 1.49, "bond_order": 0.96, "charge": -0.1}, {"atoms": "Si2–Ge1", "group": "GeH₃", "length_ang": 2.39, "bond_order": 0.99, "charge": 0.24, "angle_from_the_leaving_atom": 109}, {"atoms": "Si2–Ge3", "group": "GeH₃", "length_ang": 2.391, "bond_order": 0.99, "charge": 0.24, "angle_from_the_leaving_atom": 109}, {"atoms": "Si2–Ge4", "group": "GeH₃", "length_ang": 2.39, "bond_order": 0.99, "charge": 0.24, "angle_from_the_leaving_atom": 109}], "highest_filled_eV": -9.488, "lowest_empty_eV": 1.269}, "etchant_with_its_waters": {"molecules": "OH⁻ + 3 H₂O", "highest_filled_eV": -9.85}}, "mechanism": "associative: the centre takes a new group, and the bond breaks afterwards", "lowest_path_found": [{"point": "the reactants' complex", "molecules": "Ge₃SiH₁₀ + OH⁻ + 3 H₂O", "free_energy_at_25_C_kJ_per_mol": {"ωB97M-V": 31.3, "PBE0-D3(BJ)": 31.3, "r²SCAN-D4": 31.0, "LC-ωPBE-D3(BJ)": 32.0, "ωB97M-V in C-PCM": 41.9}, "energy_without_thermal_terms_by_ωB97M-V_kJ_per_mol": -22.2, "centre": "Si2", "centre's_charge": 0.13, "centre's_neighbours": [{"atoms": "Si2–H5", "group": "H, which leaves", "length_ang": 1.486, "bond_order": 0.96, "charge": -0.1}, {"atoms": "Si2–Ge1", "group": "GeH₃", "length_ang": 2.389, "bond_order": 0.99, "charge": 0.24, "angle_from_the_leaving_atom": 110}, {"atoms": "Si2–Ge3", "group": "GeH₃", "length_ang": 2.391, "bond_order": 0.99, "charge": 0.24, "angle_from_the_leaving_atom": 109}, {"atoms": "Si2–Ge4", "group": "GeH₃", "length_ang": 2.389, "bond_order": 0.99, "charge": 0.24, "angle_from_the_leaving_atom": 110}], "imaginary_modes_counted_as_real_per_cm": ["8i"]}, {"point": "saddle 1", "what": "Between the two ends of its descents, Si2–O6 forms.", "unstable_mode_per_cm": "113i", "that_mode_mostly_changes": ["Si2–O6"], "free_energy_at_25_C_kJ_per_mol": {"ωB97M-V": 54.9, "PBE0-D3(BJ)": 59.4, "r²SCAN-D4": 55.0, "LC-ωPBE-D3(BJ)": 63.0, "ωB97M-V in C-PCM": 46.0}, "energy_without_thermal_terms_by_ωB97M-V_kJ_per_mol": -13.7, "centre": "Si2", "centre's_charge": 0.28, "centre's_neighbours": [{"atoms": "Si2–H5", "group": "H, which leaves", "length_ang": 1.481, "bond_order": 0.94, "charge": -0.12}, {"atoms": "Si2–Ge1", "group": "GeH₃", "length_ang": 2.383, "bond_order": 0.98, "charge": 0.24, "angle_from_the_leaving_atom": 117}, {"atoms": "Si2–Ge3", "group": "GeH₃", "length_ang": 2.444, "bond_order": 0.89, "charge": 0.12, "angle_from_the_leaving_atom": 100}, {"atoms": "Si2–Ge4", "group": "GeH₃", "length_ang": 2.383, "bond_order": 0.98, "charge": 0.24, "angle_from_the_leaving_atom": 117}, {"atoms": "Si2–O6", "group": "OH", "length_ang": 2.423, "bond_order": 0.14, "charge": -0.91, "hydrogen_bonds_accepted": 2, "angle_from_the_leaving_atom": 76}]}, {"point": "intermediate 1", "what": "an adduct", "molecules": "Ge₃SiH₁₁O⁻ + 3 H₂O", "free_energy_at_25_C_kJ_per_mol": {"ωB97M-V": 27.2, "PBE0-D3(BJ)": 33.8, "r²SCAN-D4": 30.1, "LC-ωPBE-D3(BJ)": 43.5, "ωB97M-V in C-PCM": 15.7}, "energy_without_thermal_terms_by_ωB97M-V_kJ_per_mol": -38.0, "centre": "Si2", "centre's_charge": 0.54, "centre's_neighbours": [{"atoms": "Si2–H5", "group": "H, which leaves", "length_ang": 1.492, "bond_order": 0.89, "charge": -0.16}, {"atoms": "Si2–Ge1", "group": "GeH₃", "length_ang": 2.691, "bond_order": 0.59, "charge": -0.1, "angle_from_the_leaving_atom": 83}, {"atoms": "Si2–Ge3", "group": "GeH₃", "length_ang": 2.391, "bond_order": 0.95, "charge": 0.18, "angle_from_the_leaving_atom": 122}, {"atoms": "Si2–Ge4", "group": "GeH₃", "length_ang": 2.393, "bond_order": 0.95, "charge": 0.18, "angle_from_the_leaving_atom": 119}, {"atoms": "Si2–O9", "group": "OH", "length_ang": 1.822, "bond_order": 0.45, "charge": -0.87, "hydrogen_bonds_accepted": 2, "angle_from_the_leaving_atom": 94}]}, {"point": "saddle 2", "what": "Between the two ends of its descents, Si2–H5 breaks.", "unstable_mode_per_cm": "231i", "that_mode_mostly_changes": ["Si2–H5"], "free_energy_at_25_C_kJ_per_mol": {"ωB97M-V": 78.4, "PBE0-D3(BJ)": 78.2, "r²SCAN-D4": 75.0, "LC-ωPBE-D3(BJ)": 87.1, "ωB97M-V in C-PCM": 74.6}, "energy_without_thermal_terms_by_ωB97M-V_kJ_per_mol": 15.8, "centre": "Si2", "centre's_charge": 0.61, "centre's_neighbours": [{"atoms": "Si2–H5", "group": "H, which leaves", "length_ang": 2.334, "bond_order": 0.17, "charge": -0.46}, {"atoms": "Si2–Ge1", "group": "GeH₃", "length_ang": 2.415, "bond_order": 0.88, "charge": 0.16, "angle_from_the_leaving_atom": 172}, {"atoms": "Si2–Ge3", "group": "GeH₃", "length_ang": 2.392, "bond_order": 0.94, "charge": 0.19, "angle_from_the_leaving_atom": 80}, {"atoms": "Si2–Ge4", "group": "GeH₃", "length_ang": 2.393, "bond_order": 0.94, "charge": 0.19, "angle_from_the_leaving_atom": 80}, {"atoms": "Si2–O7", "group": "OH", "length_ang": 1.686, "bond_order": 0.72, "charge": -0.91, "hydrogen_bonds_accepted": 0, "angle_from_the_leaving_atom": 73}]}, {"point": "intermediate 2", "what": "an intermediate with the bond broken and a new group on the centre", "molecules": "Ge₃SiH₁₀O + H⁻ + 3 H₂O", "free_energy_at_25_C_kJ_per_mol": {"ωB97M-V": 63.8, "PBE0-D3(BJ)": 62.0, "r²SCAN-D4": 53.8, "LC-ωPBE-D3(BJ)": 70.1, "ωB97M-V in C-PCM": 63.3}, "energy_without_thermal_terms_by_ωB97M-V_kJ_per_mol": 7.7, "centre": "Si2", "centre's_charge": 0.63, "centre's_neighbours": [{"atoms": "Si2–H5", "group": "H, which leaves", "length_ang": 3.439, "bond_order": 0, "charge": -0.5}, {"atoms": "Si2–Ge1", "group": "GeH₃", "length_ang": 2.392, "bond_order": 0.96, "charge": 0.21, "angle_from_the_leaving_atom": 144}, {"atoms": "Si2–Ge3", "group": "GeH₃", "length_ang": 2.409, "bond_order": 0.93, "charge": 0.19, "angle_from_the_leaving_atom": 94}, {"atoms": "Si2–Ge4", "group": "GeH₃", "length_ang": 2.401, "bond_order": 0.94, "charge": 0.17, "angle_from_the_leaving_atom": 90}, {"atoms": "Si2–O7", "group": "OH", "length_ang": 1.658, "bond_order": 0.79, "charge": -0.92, "hydrogen_bonds_accepted": 1, "angle_from_the_leaving_atom": 37}]}, {"point": "saddle 3", "what": "Between the two ends of its descents, H20 moves from O7 to H5.", "unstable_mode_per_cm": "1077i", "that_mode_mostly_changes": ["H5–H20", "O7–H20"], "free_energy_at_25_C_kJ_per_mol": {"ωB97M-V": 62.3, "PBE0-D3(BJ)": 57.6, "r²SCAN-D4": 48.3, "LC-ωPBE-D3(BJ)": 70.1, "ωB97M-V in C-PCM": 62.3}, "energy_without_thermal_terms_by_ωB97M-V_kJ_per_mol": 10.8, "note": "By ωB97M-V, with the thermal terms, it lies under a neighbouring minimum, and so is no barrier from that side.", "centre": "Si2", "centre's_charge": 0.67, "centre's_neighbours": [{"atoms": "Si2–H5", "group": "H, which leaves", "length_ang": 3.4, "bond_order": 0, "charge": -0.42}, {"atoms": "Si2–Ge1", "group": "GeH₃", "length_ang": 2.405, "bond_order": 0.92, "charge": 0.15, "angle_from_the_leaving_atom": 86}, {"atoms": "Si2–Ge3", "group": "GeH₃", "length_ang": 2.398, "bond_order": 0.95, "charge": 0.19, "angle_from_the_leaving_atom": 141}, {"atoms": "Si2–Ge4", "group": "GeH₃", "length_ang": 2.405, "bond_order": 0.92, "charge": 0.16, "angle_from_the_leaving_atom": 104}, {"atoms": "Si2–O7", "group": "OH", "length_ang": 1.635, "bond_order": 0.85, "charge": -1.0, "hydrogen_bonds_accepted": 0, "angle_from_the_leaving_atom": 34}], "other_changing_bonds": [{"atoms": "H5–H20", "length_ang": 1.081, "bond_order": 0.42}, {"atoms": "O7–H20", "length_ang": 1.163, "bond_order": 0.46}]}, {"point": "the products' complex", "molecules": "Ge₃SiH₉O⁻ + H₂ + 3 H₂O", "free_energy_at_25_C_kJ_per_mol": {"ωB97M-V": -57.2, "PBE0-D3(BJ)": -48.7, "r²SCAN-D4": -61.4, "LC-ωPBE-D3(BJ)": -51.1, "ωB97M-V in C-PCM": -61.4}, "energy_without_thermal_terms_by_ωB97M-V_kJ_per_mol": -89.8, "centre": "Si2", "centre's_charge": 0.69, "centre's_neighbours": [{"atoms": "Si2–H5", "group": "H₂, which leaves", "length_ang": 3.771, "bond_order": 0, "charge": -0.0}, {"atoms": "Si2–Ge1", "group": "GeH₃", "length_ang": 2.407, "bond_order": 0.91, "charge": 0.14}, {"atoms": "Si2–Ge3", "group": "GeH₃", "length_ang": 2.406, "bond_order": 0.92, "charge": 0.15}, {"atoms": "Si2–Ge4", "group": "GeH₃", "length_ang": 2.407, "bond_order": 0.92, "charge": 0.15}, {"atoms": "Si2–O7", "group": "O", "length_ang": 1.617, "bond_order": 0.91, "charge": -1.02, "hydrogen_bonds_accepted": 3}], "imaginary_modes_counted_as_real_per_cm": ["82i", "43i"]}], "barrier": {"at_25_C_kJ_per_mol": {"ωB97M-V": 78.4, "PBE0-D3(BJ)": 78.2, "r²SCAN-D4": 75.0, "LC-ωPBE-D3(BJ)": 87.1, "ωB97M-V in C-PCM": 74.6}, "range_over_the_methods_kJ_per_mol": 12.5, "that_range_as_percent_of_ωB97M-V's_barrier": 16, "by_ωB97M-V_it_runs": "from the separate reactants to saddle 2", "its_parts_by_ωB97M-V_kJ_per_mol": {"energy_in_a_vacuum": -58.8, "the_continuum": 74.7, "zero_point_energy": 4.5, "thermal_enthalpy": -2.1, "minus_T_times_entropy": 60.2}, "the_same_rise_by_the_structures'_B3LYP-D4_kJ_per_mol": 101.6}, "rates": [{"celsius": 25, "barrier_by_ωB97M-V_kJ_per_mol": 78.4, "log10_of_the_rate_per_second_with_1_mol_per_L_of_etchant": {"ωB97M-V": -0.9, "PBE0-D3(BJ)": -0.9, "r²SCAN-D4": -0.3, "LC-ωPBE-D3(BJ)": -2.5, "ωB97M-V in C-PCM": -0.3}, "log10_of_the_dilute_rate_constant_from_the_separate_reactants_by_ωB97M-V_L_per_mol_s": -0.9}, {"celsius": 80, "barrier_by_ωB97M-V_kJ_per_mol": 89.1, "log10_of_the_rate_per_second_with_1_mol_per_L_of_etchant": {"ωB97M-V": -0.3, "PBE0-D3(BJ)": -0.3, "r²SCAN-D4": 0.2, "LC-ωPBE-D3(BJ)": -1.6, "ωB97M-V in C-PCM": 0.2}}], "net_reaction": {"about": "That bond's reaction with the neutral reagent, between separate molecules in the continuum with no explicit water, each at 1 mol/L but for water, which is pure. Against eight measured equilibria, ωB97M-V's net reactions are 28 kJ/mol (109%) too favourable for the four in which HF replaces a borate's OH, and 6 (47%) off on average for the rest.", "smiles": "O + [GeH3][SiH]([GeH3])[GeH3] >> O[Si]([GeH3])([GeH3])[GeH3] + [H][H]", "free_energy_at_25_C_kJ_per_mol": {"ωB97M-V": -39.4, "PBE0-D3(BJ)": -31.9, "r²SCAN-D4": -43.9, "LC-ωPBE-D3(BJ)": -35.0, "CCSD(T)": -37.6, "ωB97M-V in C-PCM": -46.9}, "energy_without_thermal_terms_by_ωB97M-V_kJ_per_mol": -25.1}, "starts_in_the_search": 7950, "series": ["Si–H, with H or GeH₃ on the centre, in which what changes is the number of GeH₃ groups on the centre", "Si–H, with OH or GeH₃ on the centre, in which what changes is the number of GeH₃ groups on the centre", "Si–H, with F or GeH₃ on the centre, in which what changes is the number of GeH₃ groups on the centre", "Si–H, with SiH₃ or GeH₃ on the centre, in which what changes is the number of GeH₃ groups on the centre", "M–H with three M′H₃ groups, in which what changes is the elements M and M′", "Si(GeH₃)₃–H with each etchant"], "structures_ang": {"the separate cluster": ["Ge -1.909 -0.690 0.993", "Si -0.333 0.466 -0.381", "Ge 1.278 1.575 0.994", "Ge 0.770 -1.084 -1.828", "H -2.629 0.277 1.957", "H -1.181 -1.755 1.840", "H -2.979 -1.405 0.141", "H -1.051 1.481 -1.202", "H 0.602 2.580 1.951", "H 2.040 0.540 1.848", "H 2.310 2.343 0.141", "H 1.814 -0.373 -2.716", "H 1.503 -2.151 -0.988", "H -0.236 -1.806 -2.750"], "the reactants' complex": ["Ge 0.058 2.231 -1.094", "Si -0.389 0.965 0.882", "Ge -0.852 2.483 2.670", "Ge -2.286 -0.455 0.577", "H 0.804 0.154 1.238", "O 1.636 -2.320 -0.877", "O 0.008 -1.565 -2.784", "O 3.111 -0.163 -0.984", "O 0.359 -3.072 1.266", "H 1.202 3.241 -0.854", "H 0.469 1.336 -2.283", "H -1.200 3.023 -1.508", "H -2.093 3.337 2.334", "H -1.137 1.728 3.987", "H 0.333 3.442 2.916", "H -3.510 0.402 0.190", "H -2.624 -1.201 1.885", "H -2.062 -1.502 -0.531", "H 2.154 -3.066 -1.214", "H 0.639 -1.864 -2.045", "H -0.076 -0.608 -2.658", "H 2.543 -1.006 -0.943", "H 2.632 0.423 -1.587", "H 0.849 -2.787 0.418", "H -0.568 -3.158 1.000"], "saddle 1": ["Ge 1.948 1.662 0.322", "Si 0.838 -0.363 -0.263", "Ge 2.471 -1.375 -1.773", "Ge 0.702 -2.021 1.444", "H -0.318 -0.253 -1.183", "O -0.904 0.641 1.089", "O -2.934 -0.906 0.739", "O -3.480 0.718 -1.482", "O -1.749 2.611 -0.341", "H 1.301 2.879 -0.378", "H 1.903 1.924 1.844", "H 3.442 1.653 -0.092", "H 2.050 -2.758 -2.352", "H 2.813 -0.515 -3.025", "H 3.846 -1.639 -1.093", "H 0.777 -1.399 2.856", "H -0.623 -2.812 1.355", "H 1.849 -3.059 1.344", "H -0.640 0.832 2.000", "H -2.116 -0.322 0.940", "H -2.572 -1.793 0.597", "H -3.358 0.050 -0.769", "H -2.886 1.449 -1.198", "H -0.984 2.922 -0.847", "H -1.376 1.873 0.266"], "intermediate 1": ["Ge 1.475 -1.781 2.649", "Si 0.848 0.017 0.749", "Ge -1.354 -0.917 0.782", "Ge 2.464 -1.091 -0.625", "H 1.319 0.987 1.779", "O -1.856 2.776 0.069", "O -0.543 0.436 -2.839", "O -2.827 2.061 -2.488", "O 0.388 1.320 -0.440", "H 0.573 -1.785 3.947", "H 2.887 -1.525 3.310", "H 1.574 -3.337 2.391", "H -2.034 -0.684 2.154", "H -1.268 -2.452 0.601", "H -2.344 -0.394 -0.291", "H 1.987 -2.527 -0.952", "H 2.750 -0.403 -1.988", "H 3.834 -1.245 0.082", "H -2.342 2.293 0.756", "H -0.171 0.732 -1.967", "H -0.757 -0.500 -2.707", "H -2.088 1.453 -2.712", "H -2.593 2.364 -1.583", "H 1.104 1.954 -0.610", "H -1.025 2.249 -0.067"], "saddle 2": ["Ge 2.116 -1.691 -2.643", "Si 0.634 -0.939 -0.890", "Ge 0.544 1.438 -1.151", "Ge 1.721 -1.548 1.153", "H -1.034 -0.404 0.652", "O -2.541 2.705 2.057", "O -0.729 -1.829 -1.325", "O -3.013 0.935 -0.093", "O -0.838 0.634 2.891", "H 3.521 -1.055 -2.489", "H 1.632 -1.320 -4.070", "H 2.340 -3.226 -2.654", "H 1.759 1.984 -1.949", "H 0.519 2.176 0.205", "H -0.722 1.858 -1.935", "H 3.137 -2.142 0.922", "H 0.911 -2.614 1.926", "H 1.895 -0.326 2.083", "H -1.885 2.101 2.469", "H -1.420 -1.606 -0.667", "H -2.804 2.202 1.255", "H -2.225 0.375 0.196", "H -2.721 1.325 -0.933", "H 0.114 0.776 3.004", "H -0.909 0.189 1.986"], "intermediate 2": ["Ge 2.365 -0.296 -2.302", "Si 0.428 -0.388 -0.901", "Ge -1.046 -2.105 -1.728", "Ge 1.134 -1.004 1.311", "H -2.101 1.508 0.454", "O -0.749 2.147 2.484", "O -0.278 1.111 -0.939", "O -2.927 -0.745 1.211", "O 1.193 2.987 0.594", "H 3.100 -1.655 -2.293", "H 3.360 0.785 -1.825", "H 1.989 0.025 -3.766", "H -1.460 -3.108 -0.628", "H -0.374 -2.922 -2.856", "H -2.336 -1.487 -2.311", "H 1.747 -2.423 1.289", "H -0.037 -1.027 2.321", "H 2.204 -0.042 1.875", "H -1.318 1.877 1.703", "H -1.125 1.278 -0.314", "H -0.456 1.304 2.865", "H -2.601 0.151 0.910", "H -2.131 -1.172 1.565", "H 0.627 2.790 1.372", "H 0.792 2.411 -0.091"], "saddle 3": ["Ge 0.512 1.705 -0.562", "Si 1.079 -0.621 -0.786", "Ge 2.556 -0.800 -2.667", "Ge 2.354 -1.196 1.171", "H -2.132 -1.266 0.127", "O -3.236 0.922 -0.582", "O -0.221 -1.588 -1.005", "O -2.975 1.802 2.104", "O -1.486 -0.570 2.489", "H 1.779 2.582 -0.703", "H -0.126 2.048 0.803", "H -0.483 2.164 -1.656", "H 3.032 -2.255 -2.889", "H 3.819 0.072 -2.471", "H 1.878 -0.339 -3.979", "H 2.780 -2.684 1.178", "H 1.563 -0.955 2.482", "H 3.646 -0.350 1.271", "H -2.790 0.061 -0.362", "H -1.202 -1.407 -0.406", "H -2.598 1.383 -1.150", "H -2.410 1.044 2.368", "H -3.127 1.627 1.150", "H -1.695 -0.877 1.567", "H -0.518 -0.503 2.509"], "the products' complex": ["Ge 0.666 -0.261 2.419", "Si 0.386 -0.558 0.047", "Ge 2.388 0.290 -0.984", "Ge 0.387 -2.934 -0.335", "H 0.693 3.183 0.411", "O -0.688 2.134 -2.244", "O -0.960 0.146 -0.509", "O -2.427 1.488 1.259", "O -2.824 -1.427 -1.558", "H 1.996 -0.875 2.920", "H -0.468 -0.929 3.236", "H 0.681 1.233 2.827", "H 2.374 0.122 -2.524", "H 3.643 -0.455 -0.465", "H 2.617 1.795 -0.705", "H 1.622 -3.624 0.294", "H -0.865 -3.616 0.273", "H 0.394 -3.293 -1.841", "H -0.792 1.382 -1.591", "H 0.035 3.536 0.558", "H -0.333 2.860 -1.711", "H -1.867 0.988 0.597", "H -1.784 1.910 1.847", "H -2.120 -0.840 -1.155", "H -2.754 -2.258 -1.066"]}, "run_times": ["search by a learned potential (OrbMol-v2) plus a model of solvation (25 atoms): 769 s on 32 vCPUs (AMD EPYC).", "convergence of saddles, with the descents to their ends, by B3LYP-D4 in C-PCM water, in PySCF, 4 runs (25 atoms): 941 to 1,879 s each on 8 vCPUs (AMD EPYC).", "relaxation of the lowest candidates by B3LYP-D4 in C-PCM water, in PySCF, 7 runs (15 to 25 atoms): 36 to 1,517 s each on 8 vCPUs (AMD EPYC).", "vibrations by B3LYP-D4 in C-PCM water, in PySCF, 9 runs (14 to 25 atoms): 179 to 1,640 s each on 16 vCPUs (AMD EPYC, Intel Xeon).", "search by a learned potential (OrbMol-v2) plus a model of solvation, 3 runs (11 to 15 atoms): 23 to 298 s each on 16 vCPUs (AMD EPYC, Intel Xeon).", "relaxation of the lowest candidates by B3LYP-D4 in C-PCM water, in PySCF, 4 runs (2 to 14 atoms): 12 to 132 s each on 4 vCPUs (AMD EPYC).", "vibrations by B3LYP-D4 in C-PCM water, in PySCF, 3 runs (2 to 11 atoms): 4 to 101 s each on 4 vCPUs (AMD EPYC).", "search by a learned potential (OrbMol-v2) plus a model of solvation, 2 runs (2 to 3 atoms): 10 to 13 s each on 4 vCPUs (AMD EPYC).", "def2-TZVPD single points in PySCF, in four functionals in SMD water, and in ωB97M-V also in C-PCM and a vacuum, 12 runs (2 to 25 atoms): 5 to 823 s each on 4 vCPUs (AMD EPYC, Intel Xeon)."]}